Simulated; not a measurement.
{"formula": "NiInCr4Se8", "space_group": "F-43m", "property": "lattice thermal conductivity", "of": {"temperature_K": 600}, "method": {"name": "the phonons' Boltzmann equation with three-phonon, four-phonon and isotope scattering but none by spins, and wave-like tunnelling between branches, on forces from r²SCAN", "program": "The DFT code, phono3py 4.13 and FourPhonon 1.3, with our own scripts for the force constants", "known_error": "In our test of r²SCAN near 300 K on 44 crystals that are bonded in three dimensions, it lay typically 13% above single crystals' measured values and 50% above polycrystals', and one in ten was off by a factor of 2. None of those was a metal or a magnet, or held hydrogen."}, "notes": ["The crystal is taken as perfectly ordered, and any mixing of its elements on one kind of site, as in a solid solution, would usually lower the conductivity, and greatly if their masses differ widely.", "The conductivity is a mean over directions, for the perfect lattice as it is at 0 K, whether or not that survives to this temperature.", "The strongest bonds set the cubic forces' share, which says little of a loosely held atom.", "The carriers' medians are weighted by the heat that each mode carries, and that of the free path needn't be the product of the other two. These medians follow whichever modes still carry the heat, so more scattering can raise them.", "Branches are counted from the lowest at each wavevector.", "The phonons' mesh has 729 wavevectors, and a listed mode's share of the heat is that of all its equivalent wavevectors together. The modes nearest Γ also stand for the longer waves that the mesh misses, so their shares, and those of the lowest frequencies, depend on the mesh.", "Tunnelling between branches is in the conductivity, and is left out of the shares of the heat and of the medians.", "An element's sites are numbered in the order in which the structure lists them.", "The heat capacity and the diffusivity too are the vibrations' alone.", "Wavevectors q are in the reciprocal axes of the conventional cell.", "The remaining notes are on the crystal's structure and ground state.", "r²SCAN's large moments can open a gap in a chalcogenide or pnictide of Fe, Co or Ni that is really a metal, as FeSe is, though a real gap may also be over twice as wide.", "r²SCAN can choose the wrong magnetic order, or give one to a crystal that really has none."], "caution": "Some of these results are doubtful; see the notes after them.", "structure": {"cell": {"a": 10.596}, "sites": [["Ni", "4a", 0, 0, 0], ["In", "4c", 0.25, 0.25, 0.25], ["Cr", "16e", 0.6304, 0.6304, 0.6304], ["Se", "16e", 0.3895, 0.3895, 0.3895], ["Se", "16e", 0.8693, 0.8693, 0.8693]], "relaxed_in": "r²SCAN", "starting_structure": "a calculated one, made by putting other elements into a structure from the Materials Project or the Crystallography Open Database and relaxing it with the learned potential PET-OMat"}, "values": {"conductivity_W_per_m_K": 3.9, "isotopically_pure_conductivity_W_per_m_K": 4.0, "conductivity_in_100_nm_grains_W_per_m_K": 2.5, "frequency_below_which_heat_is_carried_in_100_nm_grains_cm-1": {"50%": 54, "90%": 127}, "percent_of_heat_by_the_lowest_three_branches_in_100_nm_grains": 70, "lattice_thermal_diffusivity_mm2_per_s": 2.1, "isochoric_heat_capacity_MJ_per_m3_K": 1.92, "heat_carriers": {"median_free_path_nm": 43, "median_speed_km_per_s": 2.2, "median_lifetime_ps": 14, "percent_of_heat_capacity_that_carries_half_the_heat": 0.86}, "frequency_below_which_heat_is_carried_cm-1": {"50%": 44, "90%": 110}, "percent_of_heat_by_frequency_cm-1": {"0 to 20": 14, "20 to 40": 32, "40 to 60": 27, "60 to 80": 9, "80 to 100": 5, "100 to 120": 5, "120 to 140": 4, "over 140": 4}, "percent_of_heat_by_branch": {"1": 24, "2": 32, "3": 24, "4": 1, "5": 2, "6": 1, "7 to 42": 15}, "modes_that_carry_the_most_heat": [{"branch": 3, "at": "q = (1/9, 1/9, 1/9)", "equivalent_wavevectors": 8, "frequency_cm-1": 28, "speed_km_per_s": 4.6, "lifetime_ps": 51, "percent_of_heat": 7.9}, {"branch": 2, "at": "q = (2/9, 0, 0)", "equivalent_wavevectors": 6, "frequency_cm-1": 17, "speed_km_per_s": 2.4, "lifetime_ps": 120, "percent_of_heat": 3.7}, {"branch": 1, "at": "q = (2/9, 0, 0)", "equivalent_wavevectors": 6, "frequency_cm-1": 17, "speed_km_per_s": 2.4, "lifetime_ps": 120, "percent_of_heat": 3.7}, {"branch": 3, "at": "q = (2/9, 0, 0)", "equivalent_wavevectors": 6, "frequency_cm-1": 31, "speed_km_per_s": 4.3, "lifetime_ps": 37, "percent_of_heat": 3.5}, {"branch": 1, "at": "q = (1/9, 1/9, 1/9)", "equivalent_wavevectors": 8, "frequency_cm-1": 14, "speed_km_per_s": 2.2, "lifetime_ps": 94, "percent_of_heat": 3.4}, {"branch": 2, "at": "q = (1/9, 1/9, 1/9)", "equivalent_wavevectors": 8, "frequency_cm-1": 14, "speed_km_per_s": 2.2, "lifetime_ps": 94, "percent_of_heat": 3.4}, {"branch": 2, "at": "q = (1/3, 1/9, 1/9)", "equivalent_wavevectors": 24, "frequency_cm-1": 27, "speed_km_per_s": 2.2, "lifetime_ps": 42, "percent_of_heat": 3.3}, {"branch": 3, "at": "q = (2/9, 2/9, 0)", "equivalent_wavevectors": 12, "frequency_cm-1": 44, "speed_km_per_s": 4.2, "lifetime_ps": 21, "percent_of_heat": 3.2}], "heat_capacity_weighted_anharmonic_linewidth_percent_of_frequency": 2.0, "cubic_forces_at_classical_thermal_displacements_percent_of_harmonic": 26, "four_phonon_percent_of_heat_carrying_phonons_scattering": 14, "tunnelling_percent_of_conductivity": 6}, "ground_state": {"method": "r²SCAN", "program": "dft", "energy_above_hull_meV_per_atom": 0, "magnetic_order": "antiferromagnetic"}, "notes_on_the_results": {"notes": ["The force constants were fitted to the forces in 28 randomly displaced supercells, without the long-range forces of Born charges, which couldn't be calculated.", "The forces are those of the antiferromagnetic state that was calculated, at 0 K. Its spins then have less symmetry than the crystal, so the fit averages the force constants over their domains, and misses the harmonic forces by 6.1%. Heat that the spins carry is left out, and so is their scattering of phonons. That scattering would lower the lattice's part, above all where the spins are disordered. In our test at 300 K, MnF₂, MnO and MnTe, and NiO and Fe₂O₃ with a U, came out at 0.7 to 1.4 times their measured conductivities, but Cr₂O₃ at 3.4 times.", "The conductivity would be 17% higher without four-phonon scattering, and 1% lower in the relaxation-time approximation.", "Our own correction for the longest sound waves, which phono3py's mesh samples poorly, gives 12% of the conductivity.", "The grains' walls are taken to scatter every phonon. The conductivity in grains includes 0.22 W/(m K) of tunnelling, which was calculated again with the walls' scattering added to the modes' widths.", "Tunnelling isn't calculated again for the mean values without four-phonon scattering and with one isotope of each element, but is held at 0.23 W/(m K).", "By the fitted force constants, the lowest optical mode at Γ is 82 cm⁻¹, with 44% of its kinetic energy on In, 43% on Se (27% on Se1 and 16% on Se2) and 12% on Cr; and the lowest mode of the waves that double the cell, at L, is 49 cm⁻¹, moving the atoms mostly across the wavevector, with 65% of its kinetic energy on Se (36% on Se1 and 29% on Se2), 21% on Cr and 13% on In. A mode can be low because its atoms are heavy, so these shares needn't show which atom is held most loosely.", "A separate calculation of its harmonic spectrum, by frozen waves, found no imaginary mode at its own wavevectors.", "The remaining notes are on the crystal's structure and ground state.", "In its magnetic order, a distortion strains the crystal by up to 1.8% and shifts atoms by up to 0.07 Å, which is averaged out in the structure that is given."]}, "run_times": {"this_property": ["Drawing of randomly displaced supercells: 2 s on 4 vCPUs (AMD EPYC).", "r²SCAN single point, 31 runs (spin-polarised): from 3.8 min (84 atoms, 18 k-points) to 56 min (140 atoms, 18 k-points) on 16 vCPUs, summing to 6.1 h.", "r²SCAN single point (112 atoms, 18 k-points, spin-polarised): 13 min on 32 vCPUs (AMD EPYC).", "PBEsol+U single point, 7 runs (28 atoms, spin-polarised): from 28 s (3×3×3 k-mesh) to 80 s (64 k-points) on 4 vCPUs (AMD EPYC), summing to 6.2 min.", "PBEsol+U search for the lowest filling of the orbitals (28 atoms, 4 k-points, spin-polarised, light settings): 67 s on 16 vCPUs (AMD EPYC).", "PBEsol+U relaxation (28 atoms, 36 k-points, spin-polarised, 5 steps): 36 s on 16 vCPUs (AMD EPYC).", "PBEsol+U single point with band energies, 3 runs (28 atoms, 64 k-points, spin-polarised): from 39 s (bands at 9 k-points) to 96 s (bands at 64 k-points) on 16 vCPUs (AMD EPYC), summing to 3.2 min.", "PBEsol+U DFPT permittivity and Born charges with their ground state (28 atoms, 64 k-points, 240-point k-mesh for the field's response in a reduced basis, spin-polarised): 30 min on 32 vCPUs (Intel Xeon).", "PBEsol+U DFPT permittivity and Born charges with their ground state, out of memory (28 atoms, 256 k-points, spin-polarised): 62 s on 32 vCPUs (AMD EPYC).", "phono3py and FourPhonon, phonon Boltzmann transport with three-phonon scattering and randomly sampled four-phonon processes, after a fit of force constants to given forces (14 atoms, 729 three-phonon q-points): 82 s on 16 vCPUs (AMD EPYC).", "Together these used 124 vCPU-hours."]}}